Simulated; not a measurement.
{"formula": "BaNi5Sb3", "space_group": "Cmcm", "property": "electric field gradients and quadrupole couplings", "method": {"name": "r²SCAN", "program": "our DFT code", "known_error": "In our tests on 74 crystals, 83 quadrupole couplings of various elements lay typically 10% from the measured ones, and within 25% four times in five, though small ones can be far off."}, "notes": ["The gradients are for atoms at rest. Vzz is the tensor's principal value of largest size. A coupling is the size of eQVzz/h, for the isotope's tabulated quadrupole moment Q (Stone, IAEA, INDC(NDS)-0833, 2021). A site's number counts its element's sites in the structure's order.", "Spin–orbit coupling is left out, which can move the gradients at and beside Sb. In our tests it moved some heavy elements' by next to nothing, and Bi's in Bi₂Se₃ by over half."], "caution": "Some of these results are doubtful; see the notes after them.", "structure": {"cell": {"a": 4.066, "b": 12.865, "c": 12.598}, "sites": [["Ba", "4c", 0, 0.1806, 0.25], ["Ni", "4a", 0, 0, 0], ["Ni", "8f", 0, 0.1808, 0.5712], ["Ni", "8f", 0, 0.4609, 0.1443], ["Sb", "4c", 0, 0.9053, 0.25], ["Sb", "8f", 0, 0.3726, 0.5352]], "relaxed_in": "r²SCAN", "starting_structure": "a calculated one from the Alexandria database"}, "values": {"sites": {"Ba": {"Vzz_1e21_V_per_m2": -3.05, "asymmetry": 0.62, "isotope": "137Ba", "quadrupole_coupling_size_MHz": 17.4, "highest_NQR_line_MHz": 9.25}, "Ni1": {"Vzz_1e21_V_per_m2": 2.81, "asymmetry": 0.69, "isotope": "61Ni", "quadrupole_coupling_size_MHz": 11.0, "highest_NQR_line_MHz": 5.93}, "Ni2": {"Vzz_1e21_V_per_m2": 1.79, "asymmetry": 0.88, "isotope": "61Ni", "quadrupole_coupling_size_MHz": 7.02, "highest_NQR_line_MHz": 3.94}, "Ni3": {"Vzz_1e21_V_per_m2": 1.38, "asymmetry": 0.5, "isotope": "61Ni", "quadrupole_coupling_size_MHz": 5.41, "highest_NQR_line_MHz": 2.82}, "Sb1": {"Vzz_1e21_V_per_m2": -5.69, "asymmetry": 0.35, "Vzz_axis": "along a", "isotope": "121Sb", "quadrupole_coupling_size_MHz": 74.7, "highest_NQR_line_MHz": 21.9}, "Sb2": {"Vzz_1e21_V_per_m2": -3.51, "asymmetry": 0.23, "Vzz_axis": "at 66° to its shortest bond (to Ni)", "isotope": "121Sb", "quadrupole_coupling_size_MHz": 46.0, "highest_NQR_line_MHz": 13.7}}}, "ground_state": {"method": "r²SCAN", "program": "our DFT code", "energy_above_hull_meV_per_atom": 12, "magnetic_order": "none"}, "notes_on_the_results": {"notes": ["By Löwdin's projections, Sb1's p orbital along the axis of Vzz holds 1.26 electrons, and the two across it 1.22 each on average; Sb2's p orbital along the axis of Vzz holds 1.26 electrons, and the two across it 1.23 each on average. These counts move charge from anions to cations, so they compare only between sites with like neighbours, and to about 0.03 electron. In our tests an imbalance of under 0.2 electron followed the gradient poorly.", "The gradient at Ni1, Ni2 and Ni3 is less sure than the known error says. In our repeats of gradients over 0.3 × 10²¹ V/m² that passed our other checks, our DFT code's and VASP's sizes differed by over a quarter at 17 of 48 sites of Ni and 12 of 44 of Ir, against 4% of all others.", "At Ba, Ni1, Ni2 and Ni3, a coarser mesh of k-points may change the gradient by up to a quarter, or by 0.04 × 10²¹ V/m² where it is small.", "Where the asymmetry is near 1, Vzz's sign and axis say little."]}, "run_times": {"this_property": ["Our DFT code, r²SCAN single point with electric field gradients, 2 runs (18 atoms): 36 s (640 k-points) and 48 s (288 k-points) on 16 vCPUs.", "Our DFT code, r²SCAN single point (18 atoms, 288 k-points): 31 s on 16 vCPUs (AMD EPYC).", "Together these used 31 vCPU-minutes."]}}